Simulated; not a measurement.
{"formula": "MnCuGa", "space_group": "P6_3/mmc", "property": "altermagnetism and spin splitting", "method": {"name": "r²SCAN", "program": "dft", "known_error": "Its classing of a given order agreed with a second analysis for all 137 antiferromagnets in our tests, so it is as sure as the calculated order and structure."}, "notes": ["The remaining notes are on the crystal's structure and ground state.", "r²SCAN can give a metal moments that are too large, or that the real one lacks, and can choose the wrong order.", "r²SCAN's large moments on Mn made several metals' volumes over 5% too large in our tests."], "structure": {"cell": {"a": 4.164, "c": 5.498}, "sites": [["Mn", "2a", 0, 0, 0], ["Cu", "2c", "1/3", "2/3", 0.25], ["Ga", "2d", "1/3", "2/3", 0.75]], "relaxed_in": "r²SCAN", "starting_structure": "a calculated one from the Alexandria database"}, "values": {"is_altermagnet": false, "largest_spin_moment_within_a_sphere_μB": 3.85, "best_other_order_less_best_altermagnet_meV_per_magnetic_atom": -52}, "ground_state": {"method": "r²SCAN", "program": "dft", "energy_above_hull_meV_per_atom": 0, "magnetic_order": "antiferromagnetic"}, "notes_on_the_results": {"notes": ["In the calculated order, spins are parallel out to 2.75 Å, and opposed in 2/3 of the Mn–Mn pairs at 4.16 Å and in 2/3 at 4.99 Å. The real crystal's pattern can be another.", "It isn't an altermagnet, since a translation takes one spin's atoms to the other's, which makes the two spins' bands the same at every k-point. Of the orders that were searched, the best altermagnet lies 52 meV per Mn higher. That compares the best order of each sort on the structure and k-points of the search's rougher runs, and so leaves out what each gains by relaxing."]}}